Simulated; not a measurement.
{"formula": "Dy5S7", "space_group": "C2/m", "property": "surface energy and work function", "of": {"face": "(0 0 1)", "terminations": ["S, with Dy at 0.77 Å beneath it as cut", "S, with Dy at 0.30 Å beneath it as cut"]}, "method": {"name": "r²SCAN on a slab", "program": "our DFT code", "known_error": "In our r²SCAN tests, work functions were 0.2 eV too low on average and up to 0.7 (37 faces of 16 crystals), and five elements' mean surface energies within 21% of measurement; compounds' are untested."}, "notes": ["The surface stress is rough: in our test on one face of a metal, it went from 0.8 to 1.9 N/m with the mesh and the thickness.", "The cut breaks 12.3 Dy–S (2.68 to 2.93 Å) bonds per nm², for the two new faces together.", "The slab's two sides differ, so its energy and stress are their means, and any pair of numbers is in the order of the terminations.", "The slab is bare and stoichiometric. A learned potential (PET-OMat) chose its cut and starting positions, from which r²SCAN relaxed it, with its middle held. A reconstruction may have been missed, and no other thickness was tried.", "The remaining notes are on the crystal's structure and ground state.", "Dy is calculated as trivalent, with its 4f electrons held in the core, so their moment and levels are left out. Its PAW file is pslibrary's, regenerated with an added f projector that was set by agreement with VASP."], "values": {"mean_surface_energy_J_per_m2": 0.67, "work_function_eV": [3.56, 3.04], "mean_tensile_surface_stress_averaged_over_directions_N_per_m": -0.8, "outer_atoms_move_out_from_slab_middle_A": [{"S": -0.1}, {"S": 0.11}]}, "structure": {"cell": {"a": 12.82, "b": 3.797, "c": 11.579, "beta": 104.65}, "sites": [["Dy", "2a", 0, 0, 0], ["Dy", "4i", 0.1117, 0, 0.4213], ["Dy", "4i", 0.3001, 0, 0.1878], ["S", "2d", 0, 0.5, 0.5], ["S", "4i", 0.0417, 0, 0.785], ["S", "4i", 0.2592, 0, 0.6473], ["S", "4i", 0.341, 0, 0.9486]], "relaxed_in": "r²SCAN", "starting_structure": "a calculated one from the Materials Project", "slab": {"atoms": 12, "thickness_A": 11.2, "surface_cell": {"a": 3.8, "b": 6.69, "gamma": 106.5}}}, "ground_state": {"method": "r²SCAN", "program": "our DFT code", "energy_above_hull_meV_per_atom": 0, "magnetic_order_without_4f_moments": "none"}, "run_times": {"this_property": ["The learned potential PET-OMat, first guess at the structure, which DFT may not use (12 atoms): 7 s on 4 vCPUs (AMD EPYC).", "The learned potential PET-OMat, screening and relaxations of candidate slabs, 3 runs (at most 112 atoms): from 53 s (1 face) to 4.9 min (15 faces) on 16 vCPUs (Intel Xeon), summing to 6.7 min.", "Our DFT code, r²SCAN relaxation in a fixed cell, 3 runs (cell with vacuum): from 35 s (12 atoms, 60 k-points, 5 steps) to 85 s (72 atoms, 12 k-points, 6 steps) on 16 vCPUs, summing to 3.1 min.", "Our DFT code, r²SCAN single point, 6 runs: from 22 s (36 atoms, 45 k-points, cell with vacuum) to 2.2 min (72 atoms, 25 k-points, cell with vacuum) on 16 vCPUs, summing to 5.4 min.", "Together these used 4.1 vCPU-hours.", "These runs were for 3 cuts of its faces together."]}}